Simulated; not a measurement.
{"formula": "SrGa2S4", "space_group": "Cccm", "property": "Bader charges", "method": {"name": "r²SCAN, with Bader's analysis of the density", "program": "our DFT code", "known_error": "In our tests on over 100 crystals, our DFT code's and VASP's mean charges of an element differed by 0.01 e in the median, and by about 0.3 e at most, in perchlorates, where our DFT code's match a calculation with all the electrons."}, "notes": ["A Bader charge is not an oxidation state: in a salt it's usually smaller, and in an alloy it also counts how the atoms share the space.", "Our own script averages the atoms' charges, and gives any maximum of the density on a bond between two like atoms of a non-metal or metalloid to those atoms.", "The remaining notes are on the crystal's structure and ground state.", "A real form can lie above another if it is made at high pressure or temperature. DFT can also misrank two forms, as r²SCAN puts rutile above anatase, and hcp Co above bcc.", "The gap in r²SCAN is typically 20 to 30% too narrow, by our tests."], "caution": "The crystal's structure or ground state is in some doubt; see the notes after the results.", "values": {"mean_charges_e": {"Sr": 1.6, "Ga": 1.32, "S": -1.06}, "mean_basin_volumes_Å3": {"Sr": 19.5, "Ga": 12.1, "S": 30.2}}, "structure": {"cell": {"a": 6.023, "b": 10.508, "c": 10.562}, "sites": [["Sr", "4a", 0, 0, 0.25], ["Ga", "8l", 0.0012, 0.2629, 0], ["S", "8k", 0.25, 0.25, 0.1636], ["S", "8l", 0.2318, 0.9133, 0]], "relaxed_in": "r²SCAN", "starting_structure": "a calculated one from the Materials Project"}, "ground_state": {"method": "r²SCAN", "program": "our DFT code", "energy_above_hull_meV_per_atom": 14, "magnetic_order": "none"}, "notes_on_the_results": {"notes": ["The remaining notes are on the crystal's structure and ground state.", "The crystal lies 14 meV per atom above another structure of this formula, one from the Materials Project in space group Fddd."]}, "run_times": {"this_property": ["Our DFT code, r²SCAN single point with Bader charges (14 atoms, 108 k-points): 16 s on 4 vCPUs (AMD EPYC)."]}}